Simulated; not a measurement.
{"formula": "Pd(O2)Cl2", "space_group": "P-1", "property": "effective masses", "method": {"name": "r²SCAN+rVV10 without spin–orbit coupling or phonons, as the bare bands' conductivity masses, averaged over each edge's carriers at 300 K", "program": "The DFT code and BoltzTraP2 26.3.1", "known_error": "We have no test on magnets, whose masses depend strongly on the functional."}, "notes": ["A carrier's mass is the harmonic mean over directions.", "The distance to the next band is the least at one k-point, among the states within 0.1 eV of the edge.", "The moments are held in their order, which a real crystal may have lost at 300 K. Another order, even of nearly the same energy, can halve or double a heavy mass.", "Values are capped at 50 mₑ. A heavier mass is only rough, and the interpolation's noise can make it far too light.", "The remaining notes are on the crystal's structure and ground state.", "Where the moments lie on non-metals, the gap in r²SCAN+rVV10 can be far narrower than a hybrid functional's.", "r²SCAN+rVV10 can choose the wrong magnetic order, or give one to a crystal that really has none."], "caution": "Some of these results are doubtful; see the notes after them.", "values": {"electron_mass_mₑ": 1.9, "electron_masses_by_direction_mₑ": {"along a": 0.67, "along c": 9.8, "at 2° from the normal to the ac plane": "over 50"}, "electron_density_of_states_mass_mₑ": 8.8, "effective_density_of_conduction_states_at_300_K_per_cm3": 6.5e+20, "distance_to_the_next_conduction_band_of_its_spin_eV": 0.0, "hole_mass_mₑ": 2.6, "hole_masses_by_direction_mₑ": {"at 11° from the normal to the ac plane": 1.2, "at 5° from a": 2.9, "normal to the ab plane": "over 50"}, "hole_density_of_states_mass_mₑ": 4.4, "effective_density_of_valence_states_at_300_K_per_cm3": 2.3e+20, "distance_to_the_next_valence_band_of_its_spin_eV": 0.05}, "structure": {"cell": {"a": 3.36, "b": 3.776, "c": 8.948, "alpha": 80.76, "beta": 89.8, "gamma": 66.13}, "sites": [["Pd", "1a", 0, 0, 0], ["Cl", "2i", 0.4594, 0.0929, 0.8196], ["O", "2i", 0.1109, 0.8263, 0.5185]], "relaxed_in": "r²SCAN+rVV10", "starting_structure": "a calculated one from the Alexandria database"}, "ground_state": {"method": "r²SCAN+rVV10", "program": "dft", "energy_above_hull_meV_per_atom": 50, "magnetic_order": "antiferromagnetic"}, "notes_on_the_results": {"notes": ["Electrons: 0.67 mₑ along a, 9.81 along c and 85 at 2° from the normal to the ac plane, with a harmonic mean of 1.87. Their density-of-states mass, with all bands and valleys, is 8.78 mₑ. At the edge's own wavevector, the next band of its spin lies 0.05 eV higher. Among the states within 0.1 eV of the edge, that vertical distance falls to zero.", "Holes: 1.24 mₑ at 11° from the normal to the ac plane, 2.87 at 5° from a and 190 normal to the ab plane, with a harmonic mean of 2.58. Their density-of-states mass, with all bands and valleys, is 4.40 mₑ. At the edge's own wavevector, the next band of its spin lies 0.14 eV lower. Among the states within 0.1 eV of the edge, that vertical distance falls to about 0.05 eV.", "The gap of these bands, 1.23 eV, is well under HSE06's, 2.68, so their edges may be other states than the real ones, or have other shapes.", "The magnetic cell is twice as large as the crystal's primitive cell. That folds the bands, so the next band can be the same one, brought from another wavevector.", "The interpolation failed our checks on a uniform k-mesh of 264 points, so these masses are from one of 768, with any finer points near the band edges.", "The remaining notes are on the crystal's structure and ground state.", "The crystal's relaxation began in space group C2/m with 5 atoms in the primitive cell, and didn't keep that symmetry."]}, "run_times": {"this_property": ["r²SCAN+rVV10 single point with band energies, 12 runs (10 atoms, 224 k-points, spin-polarised): from 7 s (bands at 2 k-points) to 49 s (bands at 320 k-points) on 16 vCPUs, summing to 4.3 min.", "BoltzTraP2, band interpolation and Boltzmann transport (10 atoms, 10 bands, 648 irreducible k-points): 11 s on 4 vCPUs (AMD EPYC).", "BoltzTraP2, band interpolation and Boltzmann transport (10 atoms, 10 bands, 1,911 irreducible k-points): 46 s on 32 vCPUs (AMD EPYC).", "Together these used 95 vCPU-minutes."]}}